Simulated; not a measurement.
{"formula": "NaCr(SeO4)2", "space_group": "C2/m", "property": "band gap", "method": {"name": "HSE06, without phonons or spin–orbit coupling", "program": "dft", "known_error": "In our tests on 44 magnetic insulators of 3d metals, HSE06 missed the measured gap, mostly an edge of absorption, by 0.7 eV on average, and was usually too wide."}, "notes": ["Whether the gap is direct is judged in the zone of the magnetic cell, which is twice as large as the crystal's primitive cell and folds its bands.", "Excitations within a partly filled d shell can absorb light far below this gap.", "The remaining notes are on the crystal's structure and ground state.", "r²SCAN can choose the wrong magnetic order, or give one to a crystal that really has none."], "values": {"band_gap_eV": 4.59, "gap_type": "indirect", "least_direct_gap_eV": 4.63}, "structure": {"cell": {"a": 8.169, "b": 5.408, "c": 7.089, "beta": 91.93}, "sites": [["Na", "2a", 0, 0, 0], ["Cr", "2c", 0, 0, 0.5], ["Se", "4i", 0.3637, 0, 0.7198], ["O", "4i", 0.2382, 0, 0.5324], ["O", "4i", 0.2841, 0, 0.9237], ["O", "8j", 0.0159, 0.2515, 0.296]], "relaxed_in": "r²SCAN", "starting_structure": "a calculated one from the Open Quantum Materials Database"}, "ground_state": {"method": "r²SCAN", "program": "dft", "energy_above_hull_meV_per_atom": 0, "band_gap_eV": 2.69, "magnetic_order": "antiferromagnetic"}, "run_times": {"this_property": ["HSE06 single point with band energies (24 atoms, 30 k-points, bands at 7 k-points, spin-polarised): 1.8 min on 16 vCPUs (Intel Xeon)."]}}